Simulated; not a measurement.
{"formula": "CeCuAs2", "space_group": "P4/nmm", "property": "magnetic ground state among collinear orders", "method": {"name": "r²SCAN", "program": "dft", "known_error": "On compounds of Ce, Yb and the actinides in our tests, it told rightly whether a magnet has a net moment or is an antiferromagnet in 29 of 41, and gave moments to 30 of 43 that have no magnetic order. Its competing phases and elements may have used any of our builds. Put on one zero, their energies agreed within 0.13 meV per atom in nine of ten, but about one magnetic run in fifty ended in another state."}, "notes": ["The moments are spins alone, and a site's is that within a sphere whose radius is about 0.4 of its atom's shortest bond.", "The polarisation is averaged over about 0.1 eV.", "r²SCAN leaves the 4f electron of trivalent Ce at the Fermi level, which can make an insulator a metal. A partly filled 4f shell has several states in r²SCAN, and a calculation can end in one that is up to 0.1 eV per atom above the lowest.", "r²SCAN can give a metal moments that are too large, or that the real one lacks, and can choose the wrong order.", "The moment on Ce is the spin alone, without the orbital moment, which opposes the spin and is usually larger."], "caution": "Some of these results are doubtful; see the notes after them.", "values": {"magnetic_order": "ferromagnetic", "kind_of_order_is_decided_in_this_method": false, "net_moment_μB_per_formula_unit": 0.75, "magnetisation_T": 0.11, "site_moments_μB": {"Ce": 0.78}, "spin_polarisation_at_fermi_level_percent": 78, "list_of_orders": [{"order": "spins opposed in all of the Ce–Ce pairs at 3.99 Å, half at 5.45 Å and half at 5.94 Å", "energy_meV_per_magnetic_atom": -52}, {"order": "spins opposed in half of the Ce–Ce pairs at 3.99 Å, half at 5.45 Å and half at 5.94 Å", "energy_meV_per_magnetic_atom": -51}, {"order": "parallel spins", "energy_meV_per_magnetic_atom": 0}, {"order": "spins opposed in none of the Ce–Ce pairs at 3.99 Å, all at 5.45 Å and none at 5.94 Å", "energy_meV_per_magnetic_atom": 3.4}]}, "structure": {"origin_choice": 2, "cell": {"a": 3.995, "c": 9.986}, "sites": [["Ce", "2c", 0.25, 0.25, 0.2625], ["Cu", "2a", 0.75, 0.25, 0], ["As", "2b", 0.75, 0.25, 0.5], ["As", "2c", 0.25, 0.25, 0.8502]], "relaxed_in": "r²SCAN", "starting_structure": "a calculated one from the Alexandria database"}, "ground_state": {"method": "r²SCAN", "program": "dft", "energy_above_hull_meV_per_atom": 0}, "notes_on_the_results": {"notes": ["By their coarse meshes of k-points, the list's energies can be several meV off.", "The magnetic order is undecided, since the lowest states are too close to rank with confidence. One of them has opposed spins and no net moment, and the values are for another.", "No state is clearly lower than this one, of those found from seven collinear starts. The list's distances and energies, per Ce, are from rougher runs with fewer k-points, on the structure relaxed from parallel spins. With the two compared states relaxed and with the full k-points, the best other state lies 0.2 meV per Ce lower. That is so slight that parallel spins are shown by convention. The list leaves out further states, from +4.5 up.", "The rougher runs and the final ones disagree by far more than their k-points explain, so they probably reached different fillings of the orbitals. So the differences from parallel spins in the list aren't couplings of the spins, and the order is in doubt."]}}